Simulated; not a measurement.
{"formula": "V4Ru5Si", "space_group": "P4/mmm", "property": "magnetic ground state among collinear orders", "method": {"name": "r²SCAN", "program": "dft", "known_error": "On metals of V to Ni other than oxides and halides in our tests, it told rightly whether a magnet has a net moment or is an antiferromagnet in 82 of 96, made strong magnets' net moments 14% too large on average, and gave moments to 13 of 22 that have no magnetic order. Its competing phases and elements may have used any of our builds. Put on one zero, their energies agreed within 0.13 meV per atom in nine of ten, but about one magnetic run in fifty ended in another state."}, "notes": ["The moments are spins alone, and a site's is that within a sphere whose radius is about 0.4 of its atom's shortest bond.", "A label such as V1 counts that element's sites, in the structure's order.", "The polarisation is averaged over about 0.1 eV.", "Moments that are too large can reverse the polarisation's sign, as they do in iron.", "In our tests r²SCAN made most magnetic metals' net moments too large, a few by over half. A weak moment can be several times too large, and even a large one may not be real."], "caution": "Some of these results are doubtful; see the notes after them.", "values": {"magnetic_order": "ferromagnetic", "kind_of_order_is_decided_in_this_method": false, "net_moment_μB_per_formula_unit": 3.29, "magnetisation_T": 0.29, "site_moments_μB": {"V1": 0.8, "V2": 0.98, "Ru1": -0.2, "Ru2": -0.14, "Ru3": -0.07}, "spin_polarisation_at_fermi_level_percent": 70, "list_of_orders": [{"order": "parallel spins", "energy_meV_per_magnetic_atom": 0}, {"order": "spins opposed in none of the V1–V1 pairs at 2.97 Å, none at 3.02 Å, none of the V1–V2 pairs at 3.02 Å and 1/5 of the V2–V2 pairs at 5.93 Å", "energy_meV_per_magnetic_atom": 1.0}, {"order": "spins opposed in none of the V1–V1 pairs at 2.97 Å, all at 3.02 Å, all of the V1–V2 pairs at 3.02 Å and 1/5 of the V2–V2 pairs at 5.93 Å", "energy_meV_per_magnetic_atom": 6.4}, {"order": "spins opposed in all of the V1–V1 pairs at 2.97 Å, none at 3.02 Å, none of the V1–V2 pairs at 3.02 Å and none of the V2–V2 pairs at 5.93 Å (0.2 μB on only half of the V)", "energy_meV_per_magnetic_atom": 43}]}, "structure": {"cell": {"a": 2.969, "c": 14.987}, "sites": [["V", "2g", 0, 0, 0.1006], ["V", "2g", 0, 0, 0.3024], ["Ru", "1c", 0.5, 0.5, 0], ["Ru", "2h", 0.5, 0.5, 0.2], ["Ru", "2h", 0.5, 0.5, 0.4063], ["Si", "1b", 0, 0, 0.5]], "relaxed_in": "r²SCAN", "starting_structure": "a calculated one from the Alexandria database"}, "ground_state": {"method": "r²SCAN", "program": "dft", "energy_above_hull_meV_per_atom": 55}, "notes_on_the_results": {"notes": ["By their coarse meshes of k-points, the list's energies can be several meV off.", "The magnetic order is undecided, since the lowest states are too close to rank with confidence. One of them has opposed spins and no net moment, and the values are for another.", "This is the lowest state found from 28 collinear starts. The list's distances and energies, per V, are from rougher runs with fewer k-points, on the structure relaxed from parallel spins. The list leaves out further states, from +7.3 up."]}}